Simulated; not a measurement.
{"formula": "Nb4CoRu5", "space_group": "C2/m", "property": "Mössbauer parameters", "of": {"nucleus": "99Ru"}, "method": {"name": "r²SCAN", "program": "dft", "known_error": "In our tests its isomer shifts missed 11 measured ones by 0.06 mm/s on average, of a range of 1.9."}, "notes": ["The parameters are for atoms at rest. Velocities are for the γ ray of 89.4 keV. The coupling is eQVzz, for the excited level's tabulated quadrupole moment Q of +231 mb (Stone, IAEA, INDC(NDS)-0833, 2021). A site's number counts its element's sites in the structure's order.", "The hyperfine field rests on the calculated magnetic order, leaves out its orbital and dipolar parts, which can be as large, and isn't given as a value. In our tests on two oxides, with parallel spins, it was 0.9 and 2.9 times the measured one.", "The isomer shift is against Ru metal, from the density at the nucleus by a straight line that is fitted to the measured shifts of 11 sites. Four of those are complex ions, which we calculated in salts of our own choice. We haven't compared this nucleus's calculated couplings with measured ones.", "The gradients are those of the magnetic state, whose order, uneven filling of the orbitals or slight distortion can give a site a gradient or an asymmetry that the structure's symmetry forbids.", "The remaining notes are on the crystal's structure and ground state.", "r²SCAN puts the magnetic metals Cr, Fe and Co too low in energy beside many of their compounds, so one that has been made can seem unstable, most of all where that element is among its competing phases.", "r²SCAN can give a metal moments that are too large, or that the real one lacks, and can choose the wrong order."], "caution": "The crystal's structure or ground state is in some doubt; see the notes after the results.", "structure": {"cell": {"a": 14.421, "b": 4.272, "c": 5.321, "beta": 112.02}, "sites": [["Nb", "4i", 0.1957, 0, 0.1266], ["Nb", "4i", 0.4189, 0, 0.6622], ["Co", "2a", 0, 0, 0], ["Ru", "2c", 0, 0, 0.5], ["Ru", "4i", 0.2017, 0, 0.6146], ["Ru", "4i", 0.3826, 0, 0.1366]], "relaxed_in": "r²SCAN", "starting_structure": "a calculated one from the Alexandria database"}, "values": {"sites": {"Ru1": {"isomer_shift_mm_per_s": -0.07, "quadrupole_coupling_mm_per_s": 0.26, "Vzz_1e21_V_per_m2": 3.3, "asymmetry": 0.27, "Vzz_axis": "along b", "contact_hyperfine_field_T": null}, "Ru2": {"isomer_shift_mm_per_s": 0.02, "quadrupole_coupling_mm_per_s": -0.41, "Vzz_1e21_V_per_m2": -5.31, "asymmetry": 0.44, "Vzz_axis": "towards a neighbouring Ru", "contact_hyperfine_field_T": null}, "Ru3": {"isomer_shift_mm_per_s": 0.03, "quadrupole_coupling_mm_per_s": 0.34, "Vzz_1e21_V_per_m2": 4.4, "asymmetry": 0.12, "Vzz_axis": "at 83° to its shortest bond (to Nb)", "contact_hyperfine_field_T": null}}, "mean_isomer_shift_mm_per_s": 0.0}, "ground_state": {"method": "r²SCAN", "program": "dft", "energy_above_hull_meV_per_atom": 22, "magnetic_order": "ferromagnetic", "kind_of_order_is_decided_in_this_method": false}, "notes_on_the_results": {"notes": ["At Ru1 the calculation gives a contact hyperfine field of −8.9 T, counted as positive along the crystal's net spin moment.", "At Ru2 the calculation gives a contact hyperfine field of +0.2 T, counted as positive along the crystal's net spin moment.", "At Ru3 the calculation gives a contact hyperfine field of +3.8 T, counted as positive along the crystal's net spin moment.", "By Löwdin's projections, Ru1's d orbitals hold 7.30 electrons, and dxy + dx²−y² − (dxz + dyz)/2 − dz² is +0.02, with z along the axis of Vzz; Ru2's d orbitals hold 7.30 electrons, and dxy + dx²−y² − (dxz + dyz)/2 − dz² is −0.03, with z along the axis of Vzz; Ru3's d orbitals hold 7.32 electrons, and dxy + dx²−y² − (dxz + dyz)/2 − dz² is +0.07, with z along the axis of Vzz. These counts move charge from anions to cations, so they compare only between sites with like neighbours, and to about 0.03 electron. A positive imbalance makes Vzz more positive, but uneven p orbitals, which aren't counted, often outweigh it.", "The remaining notes are on the crystal's structure and ground state.", "The magnetic order is undecided, since the lowest states are too close to rank with confidence.", "A non-collinear magnetic order, of which none was calculated, is likely to be lower."]}, "run_times": {"this_property": ["r²SCAN single point with electric field gradients, 2 runs (10 atoms, spin-polarised): 2.1 min (1,296 k-points) and 4.8 min (2,560 k-points) on 16 vCPUs (AMD EPYC).", "r²SCAN single point (10 atoms, 576 k-points, spin-polarised): 78 s on 16 vCPUs (AMD EPYC).", "Together these used 2.2 vCPU-hours."]}}